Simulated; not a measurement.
{"series": "recombinative desorption, as the cover of the other sites changes (reaction: Cl* + H* → HCl(g); crystal: Si; face: (001)-2×1; a guest atom: with one Ge atom just under the site; at the two atoms of one dimer (Si–Cl and Si–H))", "what_changes": "the cover of the other sites", "about": "These values are gathered from the members' own records, and the series may have further members that aren't given here. A pair of members is compared in the methods that have both. The methods disagree on it if two put it in opposite orders, each by more than any stated margin, and it's otherwise too close to tell if one is within that margin. Signs are counted likewise. A percentage is null where the mean size is within the margin. Agreement between methods doesn't show that they're right.", "quantities": [{"quantity": "the largest rise on the whole way from the reactants to the products, any desorption included, in eV", "methods_and_checks": [{"for": ["H"], "about": "Plane-wave PAW DFT on slabs in the DFT code, with no zero-point terms. A learned potential proposed the structures, r²SCAN+rVV10 converged them, and any other method is a single point on those. This sort of step missed our check against measurements. Against 6 measured barriers to the desorption of H₂ from Si, Ge and diamond, and of HCl and HBr from Ge, with zero-point terms added and the lowest of our mechanisms for each, r²SCAN+rVV10 was off by 0.33 eV on average (15% of their mean size), and too high in 4. On the same structures the error was 0.34 eV (15%) in HSE06-D3(BJ), 0.43 eV (19%) in rev-vdW-DF2, 0.49 eV (21%) in RPBE. Of 8 differences over 0.3 eV between those cases, r²SCAN+rVV10 had the right sign in 8, and was off by 0.63 eV (39%) on average. Most of the references rest on desorption peaks with an assumed prefactor, and are uncertain by about 15%. The largest misses, on diamond, are each for one mechanism. RPBE has no dispersion term, so can put a state that dispersion binds, as it does a large adsorbed molecule, far too high. The methods' agreement is therefore also counted without it. A value “on a cluster” is a hybrid's on the slab, corrected to the named method on a cluster that is cut from it, and so isn't independent of that hybrid's."}, {"for": ["none"], "about": "Plane-wave PAW DFT on slabs in the DFT code, with no zero-point terms. A learned potential proposed the structures, r²SCAN+rVV10 converged them, and any other method is a single point on those. This sort of step missed our check against measurements. Against 6 measured barriers to the desorption of H₂ from Si, Ge and diamond, and of HCl and HBr from Ge, with zero-point terms added and the lowest of our mechanisms for each, r²SCAN+rVV10 was off by 0.33 eV on average (15% of their mean size), and too high in 4. On the same structures the error was 0.34 eV (15%) in HSE06-D3(BJ), 0.43 eV (19%) in rev-vdW-DF2, 0.49 eV (21%) in RPBE. Of 8 differences over 0.3 eV between those cases, r²SCAN+rVV10 had the right sign in 8, and was off by 0.63 eV (39%) on average. Most of the references rest on desorption peaks with an assumed prefactor, and are uncertain by about 15%. The largest misses, on diamond, are each for one mechanism. RPBE has no dispersion term, so can put a state that dispersion binds, as it does a large adsorbed molecule, far too high. The methods' agreement is therefore also counted without it."}], "members": [{"member": "H", "note": "No saddle was found.", "r²SCAN+rVV10": 3.07, "CCSD(T) on a cluster": 3.04, "HSE06-D3(BJ)": 3.01, "rev-vdW-DF2": 2.8, "RPBE": 2.49, "ωB97M-V": 3.17}, {"member": "none", "note": "No saddle was found. Its own record lists a doubt.", "r²SCAN+rVV10": 2.94, "HSE06-D3(BJ)": 2.85, "rev-vdW-DF2": 2.65, "RPBE": 2.41}], "agreement": {"margin": 0.03, "all methods but CCSD(T) on a cluster and RPBE": {"on_each_member's_sign": {"agree": 2, "disagree": 0}, "on_each_pair's_order": {"agree": 1, "disagree": 0}}, "all methods": {"on_each_member's_sign": {"agree": 2, "disagree": 0}, "on_each_pair's_order": {"agree": 1, "disagree": 0}}, "HSE06-D3(BJ) against r²SCAN+rVV10": {"on_each_member's_sign": {"agree": 2, "disagree": 0}, "on_each_pair's_order": {"agree": 1, "disagree": 0}, "mean_difference": -0.075, "mean_absolute_difference_as_percent_of_the_mean_size": 2.5, "mean_absolute_difference_in_changes_between_members_as_percent_of_their_mean_size": 23.1}, "rev-vdW-DF2 against r²SCAN+rVV10": {"on_each_member's_sign": {"agree": 2, "disagree": 0}, "on_each_pair's_order": {"agree": 1, "disagree": 0}, "mean_difference": -0.28, "mean_absolute_difference_as_percent_of_the_mean_size": 9.3, "mean_absolute_difference_in_changes_between_members_as_percent_of_their_mean_size": 15.4}, "RPBE against r²SCAN+rVV10": {"on_each_member's_sign": {"agree": 2, "disagree": 0}, "on_each_pair's_order": {"agree": 1, "disagree": 0}, "mean_difference": -0.555, "mean_absolute_difference_as_percent_of_the_mean_size": 18.5, "mean_absolute_difference_in_changes_between_members_as_percent_of_their_mean_size": 38.5}}}, {"quantity": "the reaction energy, in eV", "methods_and_checks": [{"for": ["H"], "about": "Plane-wave PAW DFT on slabs in the DFT code, with no zero-point terms. A learned potential proposed the structures, r²SCAN+rVV10 converged them, and any other method is a single point on those. This sort of step missed our check against measurements. Against 6 measured barriers to the desorption of H₂ from Si, Ge and diamond, and of HCl and HBr from Ge, with zero-point terms added and the lowest of our mechanisms for each, r²SCAN+rVV10 was off by 0.33 eV on average (15% of their mean size), and too high in 4. On the same structures the error was 0.34 eV (15%) in HSE06-D3(BJ), 0.43 eV (19%) in rev-vdW-DF2, 0.49 eV (21%) in RPBE. Of 8 differences over 0.3 eV between those cases, r²SCAN+rVV10 had the right sign in 8, and was off by 0.63 eV (39%) on average. Most of the references rest on desorption peaks with an assumed prefactor, and are uncertain by about 15%. The largest misses, on diamond, are each for one mechanism. RPBE has no dispersion term, so can put a state that dispersion binds, as it does a large adsorbed molecule, far too high. The methods' agreement is therefore also counted without it. A value “on a cluster” is a hybrid's on the slab, corrected to the named method on a cluster that is cut from it, and so isn't independent of that hybrid's."}, {"for": ["none"], "about": "Plane-wave PAW DFT on slabs in the DFT code, with no zero-point terms. A learned potential proposed the structures, r²SCAN+rVV10 converged them, and any other method is a single point on those. This sort of step missed our check against measurements. Against 6 measured barriers to the desorption of H₂ from Si, Ge and diamond, and of HCl and HBr from Ge, with zero-point terms added and the lowest of our mechanisms for each, r²SCAN+rVV10 was off by 0.33 eV on average (15% of their mean size), and too high in 4. On the same structures the error was 0.34 eV (15%) in HSE06-D3(BJ), 0.43 eV (19%) in rev-vdW-DF2, 0.49 eV (21%) in RPBE. Of 8 differences over 0.3 eV between those cases, r²SCAN+rVV10 had the right sign in 8, and was off by 0.63 eV (39%) on average. Most of the references rest on desorption peaks with an assumed prefactor, and are uncertain by about 15%. The largest misses, on diamond, are each for one mechanism. RPBE has no dispersion term, so can put a state that dispersion binds, as it does a large adsorbed molecule, far too high. The methods' agreement is therefore also counted without it."}], "members": [{"member": "H", "r²SCAN+rVV10": 3.07, "CCSD(T) on a cluster": 3.04, "HSE06-D3(BJ)": 3.01, "rev-vdW-DF2": 2.8, "RPBE": 2.49, "ωB97M-V": 3.17}, {"member": "none", "note": "Its own record lists a doubt.", "r²SCAN+rVV10": 2.94, "HSE06-D3(BJ)": 2.85, "rev-vdW-DF2": 2.65, "RPBE": 2.32}], "agreement": {"margin": 0.03, "all methods but CCSD(T) on a cluster and RPBE": {"on_each_member's_sign": {"agree": 2, "disagree": 0}, "on_each_pair's_order": {"agree": 1, "disagree": 0}}, "all methods": {"on_each_member's_sign": {"agree": 2, "disagree": 0}, "on_each_pair's_order": {"agree": 1, "disagree": 0}}, "HSE06-D3(BJ) against r²SCAN+rVV10": {"on_each_member's_sign": {"agree": 2, "disagree": 0}, "on_each_pair's_order": {"agree": 1, "disagree": 0}, "mean_difference": -0.075, "mean_absolute_difference_as_percent_of_the_mean_size": 2.5, "mean_absolute_difference_in_changes_between_members_as_percent_of_their_mean_size": 23.1}, "rev-vdW-DF2 against r²SCAN+rVV10": {"on_each_member's_sign": {"agree": 2, "disagree": 0}, "on_each_pair's_order": {"agree": 1, "disagree": 0}, "mean_difference": -0.28, "mean_absolute_difference_as_percent_of_the_mean_size": 9.3, "mean_absolute_difference_in_changes_between_members_as_percent_of_their_mean_size": 15.4}, "RPBE against r²SCAN+rVV10": {"on_each_member's_sign": {"agree": 2, "disagree": 0}, "on_each_pair's_order": {"agree": 1, "disagree": 0}, "mean_difference": -0.6, "mean_absolute_difference_as_percent_of_the_mean_size": 20.0, "mean_absolute_difference_in_changes_between_members_as_percent_of_their_mean_size": 30.8}}}]}